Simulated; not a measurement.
{"formula": "RbTlSO4", "space_group": "Cmcm", "property": "orbital make-up of the electronic states", "method": {"name": "r²SCAN, with Löwdin's projections of the states", "program": "our DFT code", "known_error": "In our tests on 61 crystals, our DFT code and VASP agreed within 0.05 eV on a centre and 1 point on a share nine times in ten, but another choice of orbitals often changes a share by 10 to 60% of itself, and typically moves a centre by 0.1 eV, or by 0.3 for an early metal's d and 0.7 for a metal's p."}, "notes": ["Our DFT code projects the states on free atoms' orbitals, made orthogonal by Löwdin's method, and our own script averages over energy, so counts and shares are approximate.", "A shell's centre is the mean energy of the middle 80% of its filled states, over all its element's atoms, and its marks are the means around their 10% and 90% points. Its count includes its share of the bonds, so a formally empty shell has one too.", "What a shell has below the lowest energy that is counted, as in the 2s bands of N, O and F, is left out, so its count can be short.", "Energies are from the valence-band top, and states are counted down to −12 eV, or −17 for Rb 4p and Tl 6s. A shell may have gaps between its marks, so its centre is a mean and needn't be a level. Weight in a distant band can pull a mark far out, and the centre too.", "The shares of the highest filled and the lowest empty state are means over any states that are degenerate with them. Those within 0.3 eV can differ, since a flatter band nearby can outweigh that state.", "The rest of the states lies in shells that aren't named, such as most elements' outer s, or in no orbital, as between the atoms. Most metals' empty p shells aren't projected on, so their neighbours' counts and shares take in part of that weight.", "These states are calculated without spin–orbit coupling, which would split Rb 4p and Tl 6p.", "The remaining notes are on the crystal's structure and ground state.", "The gap in r²SCAN is typically 20 to 30% too narrow, by our tests.", "With spin–orbit coupling a gap in r²SCAN is usually too narrow, so it needn't be nearer the real one than the gap without."], "values": {"filled_shells": {"Rb 4p": {"electrons_per_atom": 6.0, "centre_eV": -9.39, "lower_mark_eV": -9.6, "upper_mark_eV": -8.9}, "Tl 6s": {"electrons_per_atom": 1.9, "centre_eV": -2.89, "lower_mark_eV": -5.5, "upper_mark_eV": -0.8}, "Tl 6p": {"electrons_per_atom": 0.5, "centre_eV": -4.64, "lower_mark_eV": -9.4, "upper_mark_eV": -1.3}, "S 3p": {"electrons_per_atom": 1.2, "centre_eV": -6.34, "lower_mark_eV": -6.8, "upper_mark_eV": -4.4}, "O 2p": {"electrons_per_atom": 4.9, "centre_eV": -3.11, "lower_mark_eV": -6.9, "upper_mark_eV": -0.8}}, "shares_within_0.3_eV_of_the_valence_band_top_percent": {"O 2p": 76, "Tl 6s": 22, "Tl 6p": 1, "the rest": 2}, "shares_within_0.3_eV_of_the_conduction_band_bottom_percent": {"Tl 6p": 77, "O 2p": 2, "S 3p": 1, "the rest": 19}, "shares_of_the_highest_filled_state_percent": {"O 2p": 74, "Tl 6s": 24, "the rest": 1}, "shares_of_the_lowest_empty_state_percent": {"Tl 6p": 78, "S 3p": 2, "O 2p": 1, "the rest": 19}}, "structure": {"cell": {"a": 6.057, "b": 10.406, "c": 8.216}, "sites": [["Rb", "4c", 0, 0.3126, 0.25], ["Tl", "4a", 0, 0, 0], ["S", "4c", 0, 0.6549, 0.25], ["O", "8f", 0, 0.2635, 0.6025], ["O", "8g", 0.2003, 0.571, 0.25]], "relaxed_in": "r²SCAN", "starting_structure": "a calculated one from the Alexandria database"}, "ground_state": {"method": "r²SCAN", "program": "our DFT code", "energy_above_hull_meV_per_atom": 30, "magnetic_order": "none"}, "notes_on_the_results": {"notes": ["The highest energy at which Rb 4p holds most of the states is −9.24 eV, with no empty range between that and the next filled states."]}, "run_times": {"this_property": ["Our DFT code, r²SCAN single point with density of states (14 atoms, 75 k-points, 847-point k-mesh for the density of states): 21 s on 16 vCPUs (Intel Xeon)."]}}